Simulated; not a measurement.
{"formula": "Ta5GaGe2", "space_group": "I4/mcm", "property": "optical response and colour of a metal", "method": {"name": "r²SCAN", "program": "dft", "known_error": "In our tests on 21 metals, its reflectance near 633 nm missed the measured one by 4 percentage points in the median, but by 19 to 28 in copper, TiN and AuAl₂, and in an earlier test by 38 in VN."}, "notes": ["The spectrum is that of independent particles, without local fields or spin–orbit coupling. The free electrons' damping isn't calculated, but taken as 0.1 eV. The transitions between bands are smeared by 0.1 eV, and their lifetimes, which would smooth peaks and dips, are left out.", "A reflectance is a flat surface's at normal incidence, and the colour is that of its mirror reflection in daylight. They and ε are means over polarisations. The film is free-standing and has that mean ε, and the sunlight is AM1.5G. The sphere is far smaller than the wavelength, and a value for a range is a mean over photon energy.", "The lowest plasmon is taken as the first energy at which ε₁ rises through zero with an ε₂ under 2, or under 5 if that zero is sharp. The strongest peak of energy loss can lie far higher. Over 8 eV ε₁ often grazes zero, so the plasmon can be many eV wide, and another zero could have counted. Its energy hasn't been tested against measurement."], "values": {"unscreened_plasma_energy_of_free_electrons_eV": 2.51, "least_unscreened_plasma_energy_over_polarisations_eV": 2.46, "polarisation_of_plasmon_and_onset": "none, as they are those of the mean ε", "lowest_plasmon_eV": 20.39, "interband_onset_eV": null, "reflectance_percent": {"450 nm": 45, "550 nm": 50, "633 nm": 51, "650 nm": 51}, "permittivity_at_633_nm": {"ε1": 4.1, "ε2": 20}, "interband_ε2": {"0.5 eV": 73, "0.75 eV": 54, "1 eV": 38, "1.25 eV": 30, "1.5 eV": 27, "2 eV": 20, "3 eV": 15, "5 eV": 12}, "colour_CIELAB": {"L*": 76, "a*": 0, "b*": 4, "C*": 4}, "sunlight_absorbed_by_an_opaque_piece_percent": 45, "daylight_through_a_10_nm_film_percent": 24, "width_of_hyperbolic_range_eV": 0.0, "absorption_of_a_small_sphere_in_water_um2_per_um3": {"400 to 700 nm": 13, "700 to 1350 nm": 4.9}, "mean_interband_ε2_from_800_to_2500_nm": 42}, "structure": {"cell": {"a": 6.642, "c": 12.021}, "sites": [["Ta", "4c", 0, 0, 0], ["Ta", "16l", 0.1617, 0.6617, 0.1535], ["Ga", "4a", 0, 0, 0.25], ["Ge", "8h", 0.3647, 0.8647, 0]], "relaxed_in": "r²SCAN", "starting_structure": "a guess, made by putting other elements into another crystal's structure, and relaxing or resizing it with learned potentials"}, "ground_state": {"method": "r²SCAN", "program": "dft", "energy_above_hull_meV_per_atom": 0, "magnetic_order": "none"}, "notes_on_the_results": {"notes": ["The free electrons' plasma energy is 2.51 eV (2.5 across c and 2.6 along c). The mean ε₁ first rises through zero at 0.38 eV, but with an ε₂ of 98 that is too damped to count as a plasmon. The lowest zero that is sharp, or has little loss, is the plasmon at 20.39 eV.", "The mean ε₂ of the transitions between bands is already over 1 at 0.3 eV, the lowest energy that is looked at, so no onset is given. A clear window, in which it stays under 1 just above the plasmon, is looked for only where the plasmon lies under 5 eV.", "At 633 nm, depending on the polarisation, it reflects 50% across c and 53% along c, a contrast of 3 points.", "The absorption of a small sphere of it in water has no strong, clear peak between 0.5 and 5 eV, but rises to 39 μm² per μm³ by 5 eV. The sphere's plasmon needs ε₁ near −3.5 and a small ε₂.", "From 6.25 eV to 7.31 eV, ε₁ is negative for one polarisation and positive for another, and that is the widest of several such stretches. But to count as hyperbolic it has to be larger in size than ε₂ in both, and no such range is 0.05 eV wide. Within that stretch it comes nearest at 6.72 eV, where ε is 1.6 + 9.1i across c and −2.5 + 9.5i along c.", "The remaining notes are on the crystal's structure and ground state.", "Spin–orbit coupling takes the ground state's density of states at the Fermi level from 0.17 to 0.11 per eV per atom."]}, "run_times": {"this_property": ["r²SCAN single point with independent-particle optics (16 atoms, 245 k-points, 236 bands, k·p interpolation between the k-points): 3.2 min on 4 vCPUs (AMD EPYC)."]}}